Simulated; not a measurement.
{"formula": "La2Pt3Ge", "space_group": "Pmm2", "property": "Bader charges", "method": {"name": "r²SCAN, with Bader's analysis of the density", "program": "our DFT code", "known_error": "In our tests on over 100 crystals, our DFT code's and VASP's mean charges of an element differed by 0.01 e in the median, and by about 0.3 e at most, in perchlorates, where our DFT code's match a calculation with all the electrons."}, "notes": ["Sites are numbered by element in the order of the structure's list, and are given only where an element's atoms differ by 0.05 e or more.", "A Bader charge is not an oxidation state: in a salt it's usually smaller, and in an alloy it also counts how the atoms share the space.", "Our own script averages the atoms' charges, and gives any maximum of the density on a bond between two like atoms of a non-metal or metalloid to those atoms.", "Electrons between the atoms, as in an electride, count as an atom's unless the density has a maximum there.", "The values leave out spin–orbit coupling."], "values": {"mean_charges_e": {"La": 1.68, "Pt": -1.08, "Ge": -0.11}, "charges_of_unlike_sites_e": {"Pt1": -1.01, "Pt2": -1.14, "Pt3": -1.1}, "mean_basin_volumes_Å3": {"La": 20.7, "Pt": 25.0, "Ge": 19.5}}, "structure": {"cell": {"a": 3.957, "b": 4.375, "c": 7.856}, "sites": [["La", "1a", 0, 0, 0], ["La", "1b", 0, 0.5, 0.477], ["Pt", "1c", 0.5, 0, 0.3286], ["Pt", "1c", 0.5, 0, 0.6704], ["Pt", "1d", 0.5, 0.5, 0.1248], ["Ge", "1d", 0.5, 0.5, 0.8103]], "relaxed_in": "r²SCAN", "starting_structure": "a calculated one from the Alexandria database"}, "ground_state": {"method": "r²SCAN", "program": "our DFT code", "energy_above_hull_meV_per_atom": 29, "magnetic_order": "none"}, "run_times": {"this_property": ["Our DFT code, r²SCAN single point with Bader charges (6 atoms, 630 k-points): 44 s on 4 vCPUs (AMD EPYC)."]}}